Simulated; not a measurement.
{"material": "Y3Ni6Ga2", "space_group": "Im-3m (229)", "method": "Plane-wave PAW DFT in our DFT code, on a perfect, fully ordered crystal, which may really be disordered, or stable only at another pressure or temperature. The main method, r²SCAN, relaxed it at 0 K within its space group, and searched its primitive cell for a lower electronic or magnetic state. Its Fermi surface is in r²SCAN, PBEsol, LAK (the meta-GGA of Lebeda, Aschebrock and Kümmel), HSE06 and r²SCAN with spin–orbit coupling, all from that structure and any moments, with no further search. Spin–orbit coupling is left out unless it's named. The interpolated bands were cut into sheets at a row of energies, for a thermal mean at 295 K, and Chambers's formula was summed over the electrons' semiclassical orbits on them, without magnetic breakdown. Except in any section on phonons, the scattering isn't calculated. Every state is assumed to have either the same mean free path λ or the same relaxation time, whose size then cancels from the weak-field Hall coefficient. In r²SCAN, PBEsol, LAK, HSE06 and r²SCAN with spin–orbit coupling the sheets are the program's coarser ones, since the run with the usual ones failed. The Hall tensors for assumed scattering in r²SCAN, PBEsol, LAK, HSE06 and r²SCAN with spin–orbit coupling, at 295 K, and any bands' parts of them, come instead from further runs, in which our own code summed the weak-field limit of Chambers's formula over the sheets' triangles, with no orbits. Those sheets were cut at the usual accuracy. In r²SCAN, LAK, HSE06 and r²SCAN with spin–orbit coupling that sum took a denser row of energies, since its terms change sharply with energy.", "definitions": "The Hall tensor R is that of E = (R B) × J, and is negative for electrons. Its mean is a third of its trace. The Hall density is 1/|eR|, from that mean, and counts the carriers only for a single round pocket. ρλ is the resistivity times an equal path, and its mean is that of the mean conductivity. The Hall mobility is the size of the mean R over the mean resistivity, so in an anisotropic metal it mixes directions. It's left out where the anisotropy is extreme, or puts it above the mobility for every choice of axes. The ballistic conductance is per area of the named plane. x lies along a, y in the plane of a and b, and z at right angles to both.", "tests": "Our tests, as shares of a Hall tensor's largest component (or of 0.5e-10 m³/C, if that is more), for assumed scattering: in the main method, finer meshes and sheets moved about 4,000 metals' tensors at 0 K by a median 0.3%, about one in 100 by over 10%, and the worst by 56%. Our own sum over the triangles stands in for the orbits where the usual sheets failed, where ρλ differs over tenfold between directions, or where the tensors at 0 and 295 K lie very far apart. In PBEsol, VASP with BoltzTraP2 repeated 131 cells of up to 8 atoms within a median 2.5% for equal paths and 5% for equal times, though a tenth were over about 20% off, and the worst 73%. The finer settings moved the mean transverse magnetoresistance at 100 T nm by a median 0.3% of itself and up to 20%, where it's over 0.001%. HSE06's k-mesh is twice as coarse as the others', and neither it nor the phonons' meshes were tested.", "lab_check": "Our Hall coefficients missed their lab check, which was fixed beforehand for equal paths. In 15 nonmagnetic compounds at room temperature, two of them silicides and none an aluminide, the main method's differed from the measured ones by a median 59%, with one sign wrong, and 5 of 14 elements' signs were wrong too. For equal times the compounds' differed by 57%, with no sign wrong. With the phonons' own scattering they differed by 39%, with no sign wrong, in the 14 that gave a value. Most of the measurements are of films or were read off figures, and three doubtful ones were left out. Other studies of three of our worst misses, which we looked for only afterwards, differ from those used by up to tenfold and lie nearer to ours, so these figures may overstate our errors up to twofold.", "doubts": ["Some of these results are doubtful; see the notes after them."], "with_the_phonons'_scattering": "Its phonons weren't calculated, so its stability is unchecked too.", "Hall_coefficient_at_295_K_for_assumed_scattering_1e-10_m3_C": {"r²SCAN": {"equal_mean_free_paths": -0.122, "equal_relaxation_times": -8.18}, "PBEsol": {"equal_mean_free_paths": -1.92, "equal_relaxation_times": -5.74}, "LAK": {"equal_mean_free_paths": 0.846, "equal_relaxation_times": -8.87}, "HSE06": {"equal_mean_free_paths": -0.273, "equal_relaxation_times": -12.1}, "r²SCAN with spin–orbit coupling": {"equal_mean_free_paths": -0.14, "equal_relaxation_times": -8.53}}, "its_mean_for_equal_paths": {"sign": "The methods disagree on its sign.", "range_across_methods_1e-10_m3_C": 2.77, "as_percent_of_their_mean_size": 420.0, "equal_times_give_the_opposite_sign_in": ["LAK"]}, "from_that_mean": {"r²SCAN": {"sign": "as of electrons", "Hall_density_1e22_per_cm3": 51.2, "Hall_density_per_atom": 8.06, "Hall_mobility_for_each_nm_of_path_cm2_V_s": 0.0485}, "PBEsol": {"sign": "as of electrons", "Hall_density_1e22_per_cm3": 3.26, "Hall_density_per_atom": 0.514, "Hall_mobility_for_each_nm_of_path_cm2_V_s": 0.797}, "HSE06": {"sign": "as of electrons", "Hall_density_1e22_per_cm3": 22.9, "Hall_density_per_atom": 3.61, "Hall_mobility_for_each_nm_of_path_cm2_V_s": 0.112}, "r²SCAN with spin–orbit coupling": {"sign": "as of electrons", "Hall_density_1e22_per_cm3": 44.4, "Hall_density_per_atom": 7.0, "Hall_mobility_for_each_nm_of_path_cm2_V_s": 0.0545}}, "by_band_in_r²SCAN_for_equal_paths": {"about": "The bands near the Fermi level, upwards in energy, but for those with next to no part. Two that a screw axis sticks together on a face of the zone count as one.", "bands": [{"percent_of_the_conductivity": 2.6, "part_of_the_mean_Hall_coefficient_1e-10_m3_C": 1.67}, {"percent_of_the_conductivity": 44.9, "part_of_the_mean_Hall_coefficient_1e-10_m3_C": 6.36}, {"percent_of_the_conductivity": 48.7, "part_of_the_mean_Hall_coefficient_1e-10_m3_C": -6.66}, {"percent_of_the_conductivity": 3.8, "part_of_the_mean_Hall_coefficient_1e-10_m3_C": -1.49}]}, "magnetoresistance": {"about": "The rise of the resistivity in a field, in % and to no finer than 0.001, for equal paths. It depends only on the field times the path. A mean is over fields and currents along x, y and z. These values have no lab check.", "transverse_mean": {"r²SCAN": {"100 T nm": 4.7, "1000 T nm": 96.0}, "PBEsol": {"100 T nm": 4.8, "1000 T nm": 97.0}, "LAK": {"100 T nm": 4.6, "1000 T nm": 94.0}, "HSE06": {"100 T nm": 4.8, "1000 T nm": 100.0}, "r²SCAN with spin–orbit coupling": {"100 T nm": 4.3, "1000 T nm": 95.0}}, "longitudinal_mean": {"r²SCAN": {"100 T nm": 2.5, "1000 T nm": 31.0}, "PBEsol": {"100 T nm": 2.6, "1000 T nm": 29.0}, "LAK": {"100 T nm": 2.5, "1000 T nm": 32.0}, "HSE06": {"100 T nm": 2.6, "1000 T nm": 33.0}, "r²SCAN with spin–orbit coupling": {"100 T nm": 2.2, "1000 T nm": 29.0}}}, "Fermi_surface": {"r²SCAN": {"rho_lambda_1e-16_ohm_m2": 25.1, "mean_speed_1e5_m_s": 2.41, "ballistic_conductance_1e15_S_m2": {"(001)": 0.292, "(110)": 0.298, "(111)": 0.301}}, "PBEsol": {"rho_lambda_1e-16_ohm_m2": 24.0, "mean_speed_1e5_m_s": 2.24, "ballistic_conductance_1e15_S_m2": {"(001)": 0.306, "(110)": 0.311, "(111)": 0.314}}, "LAK": {"rho_lambda_1e-16_ohm_m2": 26.4, "mean_speed_1e5_m_s": 2.43, "ballistic_conductance_1e15_S_m2": {"(001)": 0.278, "(110)": 0.284, "(111)": 0.287}}, "HSE06": {"rho_lambda_1e-16_ohm_m2": 24.4, "mean_speed_1e5_m_s": 3.0, "ballistic_conductance_1e15_S_m2": {"(001)": 0.3, "(110)": 0.307, "(111)": 0.311}}, "r²SCAN with spin–orbit coupling": {"rho_lambda_1e-16_ohm_m2": 25.7, "mean_speed_1e5_m_s": 2.36, "ballistic_conductance_1e15_S_m2": {"(001)": 0.286, "(110)": 0.291, "(111)": 0.294}}}, "at_0_K": {"Hall_coefficient_1e-10_m3_C": {"r²SCAN": {"equal_mean_free_paths": 9.39, "equal_relaxation_times": -8.65}}, "largest_change_of_a_component_with_finer_meshes_and_sheets_in_r²SCAN": {"equal_mean_free_paths": {"1e-10_m3_C": 0.026, "percent_of_the_largest_component": 0.3}, "equal_relaxation_times": {"1e-10_m3_C": 0.004, "percent_of_the_largest_component": 0.0}}}, "copper_calculated_likewise": {"Hall_coefficient_at_295_K_1e-10_m3_C": {"with_the_phonons'_scattering": {"r²SCAN": -0.399, "PBEsol": -0.389, "RPBE": -0.477}, "equal_mean_free_paths": {"r²SCAN": -0.357, "PBEsol": -0.358, "LAK": -0.35, "HSE06": -0.375}, "equal_relaxation_times": {"r²SCAN": -0.452, "PBEsol": -0.453, "LAK": -0.444, "HSE06": -0.472}}, "transverse_magnetoresistance_at_100_T_nm_percent": {"r²SCAN": 0.027, "PBEsol": 0.027, "LAK": 0.027, "HSE06": 0.028}}, "structure_in_r²SCAN": {"conventional_cell": {"lengths_A": [8.8505, 8.8505, 8.8505], "angles_deg": [90.0, 90.0, 90.0]}, "primitive_vectors_A": [[-4.4253, 4.4253, 4.4253], [4.4253, -4.4253, 4.4253], [4.4253, 4.4253, -4.4253]], "fractional_sites": [["Y", 0.0, 0.2929, 0.2929], ["Y", 0.0, 0.7071, 0.7071], ["Y", 0.2929, 0.0, 0.2929], ["Y", 0.7071, 0.0, 0.7071], ["Y", 0.2929, 0.2929, 0.0], ["Y", 0.7071, 0.7071, 0.0], ["Ni", 0.6696, 0.3348, 0.3348], ["Ni", 0.0, 0.3348, 0.6652], ["Ni", 0.0, 0.6652, 0.3348], ["Ni", 0.3304, 0.6652, 0.6652], ["Ni", 0.3348, 0.6696, 0.3348], ["Ni", 0.6652, 0.0, 0.3348], ["Ni", 0.3348, 0.0, 0.6652], ["Ni", 0.6652, 0.3304, 0.6652], ["Ni", 0.3348, 0.3348, 0.6696], ["Ni", 0.3348, 0.6652, 0.0], ["Ni", 0.6652, 0.3348, 0.0], ["Ni", 0.6652, 0.6652, 0.3304], ["Ga", 0.5, 0.5, 0.5], ["Ga", 0.0, 0.0, 0.5], ["Ga", 0.0, 0.5, 0.0], ["Ga", 0.5, 0.0, 0.0]]}, "notes_on_the_results": {"doubts": ["In HSE06 the program warned of a possible lower state, with a gap or unpaired spins, though true metals can get that warning too. None was searched for.", "In r²SCAN its bands' parts of the mean Hall coefficient for equal paths nearly cancel, so unequal scattering could change even its sign.", "In PBEsol the Hall tensor's terms change sharply with energy, which our row of energies may not resolve, so at 295 K it may be 10% off or more."]}, "run_times": ["r²SCAN relaxation of the crystal, with a search for lower electronic states, in our DFT code (22 atoms): 215 s on 32 vCPUs (AMD EPYC).", "r²SCAN Fermi sheets at 295 K, with their orbits in a magnetic field, in our DFT code, in which at least one calculation stopped for want of memory: 75 s on 16 vCPUs (AMD EPYC).", "r²SCAN Fermi sheets at 295 K, with their orbits in a magnetic field, in our DFT code (22 atoms): 289 s on 16 vCPUs (AMD EPYC).", "r²SCAN Fermi sheets at 0 K, with their orbits in a magnetic field, in our DFT code, 2 runs (22 atoms): 44 to 118 s each on 16 vCPUs (Intel Xeon).", "PBEsol Fermi sheets at 295 K, with their orbits in a magnetic field, in our DFT code, in which at least one calculation stopped for want of memory: 107 s on 16 vCPUs (AMD EPYC).", "PBEsol Fermi sheets at 295 K, with their orbits in a magnetic field, in our DFT code (22 atoms): 249 s on 16 vCPUs (Intel Xeon).", "LAK Fermi sheets at 295 K, with their orbits in a magnetic field, in our DFT code, in which at least one calculation stopped for want of memory: 182 s on 16 vCPUs (Intel Xeon).", "LAK Fermi sheets at 295 K, with their orbits in a magnetic field, in our DFT code (22 atoms): 103 s on 16 vCPUs (AMD EPYC).", "HSE06 Fermi sheets at 295 K, with their orbits in a magnetic field, in our DFT code, in which at least one calculation stopped for want of memory: 224 s on 16 vCPUs (Intel Xeon).", "HSE06 Fermi sheets at 295 K, with their orbits in a magnetic field, in our DFT code (22 atoms): 152 s on 16 vCPUs (Intel Xeon).", "r²SCAN with spin–orbit coupling Fermi sheets at 295 K, with their orbits in a magnetic field, in our DFT code, in which at least one calculation stopped for want of memory: 751 s on 16 vCPUs (Intel Xeon).", "r²SCAN with spin–orbit coupling Fermi sheets at 295 K, with their orbits in a magnetic field, in our DFT code (22 atoms): 338 s on 16 vCPUs (Intel Xeon).", "r²SCAN Fermi sheets at 295 K, for the sum over their triangles, in our DFT code, in which at least one calculation stopped for want of memory, 2 runs: 155 to 208 s each on 16 vCPUs (Intel Xeon).", "r²SCAN Fermi sheets at 295 K, for the sum over their triangles, in our DFT code, 2 runs (22 atoms): 480 to 1,047 s each on 32 vCPUs (AMD EPYC, Intel Xeon).", "PBEsol Fermi sheets at 295 K, for the sum over their triangles, in our DFT code, in which at least one calculation stopped for want of memory: 237 s on 16 vCPUs (Intel Xeon).", "PBEsol Fermi sheets at 295 K, for the sum over their triangles, in our DFT code (22 atoms): 254 s on 32 vCPUs (AMD EPYC).", "LAK Fermi sheets at 295 K, for the sum over their triangles, in our DFT code, in which at least one calculation stopped for want of memory, 2 runs: 149 to 231 s each on 16 vCPUs (Intel Xeon).", "LAK Fermi sheets at 295 K, for the sum over their triangles, in our DFT code, 2 runs (22 atoms): 213 to 566 s each on 32 vCPUs (AMD EPYC).", "HSE06 Fermi sheets at 295 K, for the sum over their triangles, in our DFT code, in which at least one calculation stopped for want of memory, 2 runs: 131 to 154 s each on 16 vCPUs (AMD EPYC).", "HSE06 Fermi sheets at 295 K, for the sum over their triangles, in our DFT code, 2 runs (22 atoms): 404 to 1,982 s each on 32 vCPUs (AMD EPYC, Intel Xeon).", "r²SCAN with spin–orbit coupling Fermi sheets at 295 K, for the sum over their triangles, in our DFT code, in which at least one calculation stopped for want of memory, 2 runs: 369 to 634 s each on 16 vCPUs (Intel Xeon).", "r²SCAN with spin–orbit coupling Fermi sheets at 295 K, for the sum over their triangles, in our DFT code, in which at least one calculation stopped for want of memory, 2 runs: 216 to 471 s each on 32 vCPUs (AMD EPYC, Intel Xeon).", "r²SCAN with spin–orbit coupling Fermi sheets at 295 K, for the sum over their triangles, in our DFT code, 2 runs (22 atoms): 888 to 2,191 s each on 32 vCPUs (AMD EPYC)."]}